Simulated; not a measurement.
{"formula": "Zn4O(AsO4)2", "space_group": "P2_1/c", "property": "orbital make-up of the electronic states", "method": {"name": "r²SCAN, with Löwdin's projections of the states", "program": "our DFT code", "known_error": "In our tests on 61 crystals, our DFT code and VASP agreed within 0.05 eV on a centre and 1 point on a share nine times in ten, but another choice of orbitals often changes a share by 10 to 60% of itself, and typically moves a centre by 0.1 eV, or by 0.3 for an early metal's d and 0.7 for a metal's p."}, "notes": ["Our DFT code projects the states on free atoms' orbitals, made orthogonal by Löwdin's method, and our own script averages over energy, so counts and shares are approximate.", "A shell's centre is the mean energy of the middle 80% of its filled states, over all its element's atoms, and its marks are the means around their 10% and 90% points. Its count includes its share of the bonds, so a formally empty shell has one too.", "What a shell has below the lowest energy that is counted, as in the 2s bands of N, O and F, is left out, so its count can be short.", "In our tests against measurement (in arXiv:1505.05245 and arXiv:2007.11150), r²SCAN put the d states of Zn and Cd 1.6 to 3.2 eV too high.", "Energies are from the valence-band top, and states are counted down to −12 eV, or −17 for Zn 3d and As 4s. A shell may have gaps between its marks, so its centre is a mean and needn't be a level. Weight in a distant band can pull a mark far out, and the centre too.", "The shares of the highest filled and the lowest empty state are means over any states that are degenerate with them. Those within 0.3 eV can differ, since a flatter band nearby can outweigh that state.", "The remaining notes are on the crystal's structure and ground state.", "The gap of an oxide of Zn, Cd, In or tetravalent Sn in r²SCAN is often half the real one."], "caution": "Some of these results are doubtful; see the notes after them.", "structure": {"cell": {"a": 9.798, "b": 8.184, "c": 10.41, "beta": 120.9}, "sites": [["Zn", "4e", 0.0162, 0.1927, 0.0059], ["Zn", "4e", 0.295, 0.7428, 0.9578], ["Zn", "4e", 0.3457, 0.1816, 0.5226], ["Zn", "4e", 0.3986, 0.0207, 0.8453], ["As", "4e", 0.0013, 0.5166, 0.2146], ["As", "4e", 0.3431, 0.5048, 0.7348], ["O", "4e", 0.022, 0.0001, 0.1363], ["O", "4e", 0.055, 0.6572, 0.8867], ["O", "4e", 0.1053, 0.1709, 0.4043], ["O", "4e", 0.1931, 0.5725, 0.2838], ["O", "4e", 0.2604, 0.6631, 0.6154], ["O", "4e", 0.278, 0.1799, 0.1547], ["O", "4e", 0.3246, 0.5244, 0.8869], ["O", "4e", 0.4545, 0.0147, 0.6927], ["O", "4e", 0.4947, 0.1742, 0.0087]], "relaxed_in": "r²SCAN", "starting_structure": "a measured one from the Crystallography Open Database"}, "values": {"filled_shells": {"Zn 3d": {"electrons_per_atom": 9.9, "centre_eV": -4.3, "lower_mark_eV": -5.5, "upper_mark_eV": -2.3}, "As 4s": {"electrons_per_atom": 0.5, "centre_eV": -9.23, "lower_mark_eV": -9.6, "upper_mark_eV": -6.4}, "As 4p": {"electrons_per_atom": 1.2, "centre_eV": -5.36, "lower_mark_eV": -6.7, "upper_mark_eV": -2.7}, "O 2p": {"electrons_per_atom": 5.1, "centre_eV": -3.04, "lower_mark_eV": -6.6, "upper_mark_eV": -0.8}}, "shares_within_0.3_eV_of_the_valence_band_top_percent": {"O 2p": 78, "Zn 3d": 20, "the rest": 2}, "shares_within_0.3_eV_of_the_conduction_band_bottom_percent": {"As 4s": 14, "O 2p": 10, "the rest": 75}, "shares_of_the_highest_filled_state_percent": {"O 2p": 79, "Zn 3d": 19, "the rest": 2}, "shares_of_the_lowest_empty_state_percent": {"As 4s": 15, "O 2p": 6, "the rest": 79}}, "ground_state": {"method": "r²SCAN", "program": "our DFT code", "energy_above_hull_meV_per_atom": 0, "magnetic_order": "none"}, "notes_on_the_results": {"notes": ["The rest of the states lies in shells that aren't named, such as most elements' outer s, or in no orbital, as between the atoms. At the conduction-band bottom it is so large that the named shells are a poor description. Most metals' empty p shells aren't projected on, so their neighbours' counts and shares take in part of that weight."]}, "run_times": {"this_property": ["Our DFT code, r²SCAN single point with density of states (60 atoms, 3×3×3 k-mesh, 7×7×7 k-mesh for the density of states): 4.5 min on 16 vCPUs (AMD EPYC)."]}}